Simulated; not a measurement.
{"formula": "Y2CuS4", "space_group": "P2_1/m", "property": "orbital make-up of the electronic states", "method": {"name": "r²SCAN, with Löwdin's projections of the states", "program": "our DFT code", "known_error": "In our tests on 61 crystals, our DFT code and VASP agreed within 0.05 eV on a centre and 1 point on a share nine times in ten, but another choice of orbitals often changes a share by 10 to 60% of itself, and typically moves a centre by 0.1 eV, or by 0.3 for an early metal's d and 0.7 for a metal's p."}, "notes": ["Our DFT code projects the states on free atoms' orbitals, made orthogonal by Löwdin's method, and our own script averages over energy, so counts and shares are approximate.", "A shell's centre is the mean energy of the middle 80% of its filled states, over all its element's atoms, and its marks are the means around their 10% and 90% points. Its count includes its share of the bonds, so a formally empty shell has one too.", "Energies are from the Fermi level, and states are counted down to −12 eV, or −17 for Y 4d and S 3p. A shell may have gaps between its marks, so its centre is a mean and needn't be a level. Weight in a distant band can pull a mark far out, and the centre too.", "Densities of states are of both spins, and are converged to about 5%, except beside narrow peaks and in dips. Those at the Fermi level are averaged over about 0.1 eV, so beside a steep edge they take in its tail.", "The rest of the states lies in shells that aren't named, such as most elements' outer s, or in no orbital, as between the atoms. Most metals' empty p shells aren't projected on, so their neighbours' counts and shares take in part of that weight.", "The d shell of Y is wide enough to take in part of the neighbours' states, so its weight in the filled states and at the Fermi level can be too high."], "values": {"filled_shells": {"Y 4d": {"electrons_per_atom": 1.8, "centre_eV": null, "lower_mark_eV": null, "upper_mark_eV": -1.8}, "Cu 3d": {"electrons_per_atom": 9.6, "centre_eV": -3.06, "lower_mark_eV": -4.7, "upper_mark_eV": -1.5}, "S 3p": {"electrons_per_atom": 4.7, "centre_eV": -3.75, "lower_mark_eV": -5.8, "upper_mark_eV": -1.5}}, "states_at_the_fermi_level_per_eV_per_atom": 0.077, "mean_states_per_eV_per_atom_in_ranges_from_the_fermi_level": {"−1.5 to 0 eV": 0.3, "−0.3 to 0 eV": 0.082, "0 to 0.3 eV": 0.077, "0 to 1.5 eV": 0.13}, "shares_at_the_fermi_level_percent": {"S 3p": 74, "Cu 3d": 14, "Y 4d": 5, "the rest": 7}, "states_at_the_fermi_level_per_eV_per_atom_of_its_element": {"Y 4d": 0.012, "Cu 3d": 0.077, "S 3p": 0.099}}, "structure": {"cell": {"a": 6.629, "b": 5.605, "c": 7.728, "beta": 106.95}, "sites": [["Y", "2e", 0.2325, 0.25, 0.4347], ["Y", "2e", 0.2382, 0.25, 0.9328], ["Cu", "2e", 0.7509, 0.25, 0.8133], ["S", "2e", 0.9329, 0.25, 0.6084], ["S", "2e", 0.9333, 0.25, 0.1086], ["S", "4f", 0.4852, 0.5123, 0.7444]], "relaxed_in": "r²SCAN", "starting_structure": "a calculated one from the Alexandria database"}, "ground_state": {"method": "r²SCAN", "program": "our DFT code", "energy_above_hull_meV_per_atom": 92, "magnetic_order": "none"}, "notes_on_the_results": {"notes": ["Part of Y 4d lies far down, among the s bands, which pull its lower mark down to −13.0 eV, and can pull its centre too, which comes out at −4.72 eV, so neither is given as a value.", "Within 1.5 eV of the Fermi level the density of states, per eV and atom and averaged over about 0.1 eV, is highest (0.98) at −1.40 eV. Within 1.5 eV of the Fermi level it is lowest (0.077) at the Fermi level.", "The remaining notes are on the crystal's structure and ground state.", "Another structure of this formula, one built by analogy with a form of La₂CuS₄, in space group P2_1/c, lies 32 meV per atom below the crystal."]}, "run_times": {"this_property": ["Our DFT code, r²SCAN single point with density of states (14 atoms, 210 k-points, 1,188-point k-mesh for the density of states): 38 s on 16 vCPUs (AMD EPYC)."]}}